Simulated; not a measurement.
{"series": "NiCp(NO)* → Ni(NO)* + (Cp)* (Cp is cyclopentadienyl, C5H5) on NiAl(110)", "what_changes": "the layer that covers the face", "about": "These values are gathered from the members' own records, and the series may have further members that aren't given here. A pair of members is compared in the methods that have both. The methods disagree on it if two put it in opposite orders, each by more than any stated margin, and it's otherwise too close to tell if one is within that margin. Signs are counted likewise. A percentage is null where the mean size is within the margin. Agreement between methods doesn't show that they're right.", "quantities": [{"quantity": "the top above the free molecule, in eV", "methods_and_checks": ["Plane-wave PAW DFT. rev-vdW-DF2 made the structures and vibrations, from starts that learned potentials proposed, and r²SCAN+rVV10, optB88-vdW and RPBE are single points on those structures. optB88-vdW is close kin to rev-vdW-DF2, so their agreement shows little. RPBE has no dispersion, so it binds large fragments too weakly, to the slab and to each other. A star marks what is adsorbed. Energies are electronic, with no zero-point energy unless they say so. PET-MAD ran with D3 dispersion. A covered cell keeps its whole layer, and no barrier to getting through that is counted. Against 15 barriers of small molecules on Ru, Rh, Ir and NiAl, derived from measurements (three are those of functionals that match molecular beams, one of them RPBE), the mean absolute error was 0.41 eV (46% of the mean size) in rev-vdW-DF2, 0.50 (55%) in r²SCAN+rVV10, 0.35 (39%) in optB88-vdW and 0.16 (18%) in RPBE. On average rev-vdW-DF2 put the 7 from the gas 0.56 eV (77%) too low, the 5 splittings on the surface 0.29 eV (31%) too low and the 3 recombinations 0.28 eV (22%) too high. In rev-vdW-DF2, 29 differences between them of over 0.2 eV (0.87 on average) were 58% off, and 86% had the right sign. So rev-vdW-DF2 missed our pass mark (0.2 eV and 25%, with differences under 50% off and 85% right in sign). RPBE met it. Trends between faces are barely tested. No measured case had a halogen, a precursor or a large ligand, or was on Mo or a silicide. That check is of clean faces. Among spectators only two values were checked, water's binding among O on Ru and CO's barrier to burning among O on Rh (with 0.44 of a layer, against the measured 0.5), and the mean absolute error was 0.18 eV (20% of the mean size) in rev-vdW-DF2, 0.33 (37%) in r²SCAN+rVV10, 0.18 (21%) in optB88-vdW and 0.27 (30%) in RPBE. These are too few for a pass."], "members": [{"member": "none", "rev-vdW-DF2": -0.48, "r²SCAN+rVV10": -0.69, "optB88-vdW": -0.59, "RPBE": 1.4}, {"member": "H*, 10 in the cell, or 10.7 a nm²", "note": "Its own record lists doubts. ", "rev-vdW-DF2": 1.46, "r²SCAN+rVV10": 1.5, "optB88-vdW": 1.22, "RPBE": 3.23}, {"member": "Al*, 12 in the cell, or 12.8 a nm²", "note": "Its own record lists doubts.", "rev-vdW-DF2": -3.28, "r²SCAN+rVV10": -3.43, "optB88-vdW": -3.57, "RPBE": -1.8}, {"member": "Ni*, 21 in the cell, or 22.4 a nm²", "note": "On the lowest proposed path DFT couldn't converge this step's saddle, so the barrier is only an estimate, which may be too high or too low. Its own record lists doubts. ", "rev-vdW-DF2": -3.11, "r²SCAN+rVV10": -3.25, "optB88-vdW": -3.28, "RPBE": -2.06}], "agreement": {"margin": 0.05, "all methods but RPBE": {"on_each_member's_sign": {"agree": 4, "disagree": 0}, "on_each_pair's_order": {"agree": 6, "disagree": 0}}, "all methods": {"on_each_member's_sign": {"agree": 3, "disagree": 1}, "on_each_pair's_order": {"agree": 5, "disagree": 1}}, "r²SCAN+rVV10 against rev-vdW-DF2": {"on_each_member's_sign": {"agree": 4, "disagree": 0}, "on_each_pair's_order": {"agree": 6, "disagree": 0}, "mean_difference": -0.115, "mean_absolute_difference_as_percent_of_the_mean_size": 6.5, "mean_absolute_difference_in_changes_between_members_as_percent_of_their_mean_size": 4.5}, "optB88-vdW against rev-vdW-DF2": {"on_each_member's_sign": {"agree": 4, "disagree": 0}, "on_each_pair's_order": {"agree": 6, "disagree": 0}, "mean_difference": -0.202, "mean_absolute_difference_as_percent_of_the_mean_size": 9.7, "mean_absolute_difference_in_changes_between_members_as_percent_of_their_mean_size": 3.6}, "RPBE against rev-vdW-DF2": {"on_each_member's_sign": {"agree": 3, "disagree": 1}, "on_each_pair's_order": {"agree": 5, "disagree": 1}, "mean_difference": 1.54, "mean_absolute_difference_as_percent_of_the_mean_size": 74.2, "mean_absolute_difference_in_changes_between_members_as_percent_of_their_mean_size": 16.5}}}]}